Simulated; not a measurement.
{"formula": "AlPS4", "space_group": "P-42c", "property": "infrared spectrum", "method": {"name": "r²SCAN+rVV10, from the harmonic vibrations at Γ and the Born charges, with the response to a field in r²SCAN", "program": "dft", "known_error": "In our tests of r²SCAN on 200 measured infrared and Raman lines of 41 crystals, half of the frequencies were within 1.6% and nine in ten within 7%, soft ones worst, but no intensity was compared with a measurement."}, "notes": ["By symmetry, the optical modes are 3A1 + 3B1, seen in Raman spectra alone; 4B2 + 9E, seen in both Raman and infrared spectra; and 5A2, seen in neither.", "The lines are at their harmonic, transverse frequencies. Stability away from Γ wasn't calculated. Only some are described one by one, mostly the strongest. Intensities are areas, averaged over directions and for a mole of the formula as it's written. A relative one has the largest as 100. Brackets give the direction of the field that is absorbed. Only the main shares of the kinetic energy are given. A line with no motion named may still stretch bonds.", "The remaining notes are on the crystal's structure and ground state.", "The gap in r²SCAN+rVV10 is typically 20 to 30% too narrow, by our tests."], "structure": {"cell": {"a": 5.678, "c": 8.968}, "sites": [["Al", "2a", 0, 0, 0.25], ["P", "2b", 0.5, 0, 0.25], ["S", "8n", 0.2042, 0.2764, 0.6235]], "relaxed_in": "r²SCAN+rVV10", "starting_structure": "a calculated one from the Materials Project"}, "values": {"infrared_active_lines": 13, "strongest_line_cm-1": 449, "its_intensity_km_per_mol": 1455, "total_intensity_km_per_mol": 2055, "highest_polar_longitudinal_frequency_cm-1": 599, "lines": [{"frequency_cm-1": 67, "symmetry": "E (⊥ c)", "relative_intensity": 0, "raman_active": true, "kinetic_energy": "S 73%"}, {"frequency_cm-1": 449, "symmetry": "E (⊥ c)", "relative_intensity": 100, "raman_active": true, "kinetic_energy": "Al 45%, S 32%, P 22%"}, {"frequency_cm-1": 560, "symmetry": "B2 (∥ c)", "relative_intensity": 20, "raman_active": true, "kinetic_energy": "P 52%, S 40%", "motion": "stretches P–S"}, {"frequency_cm-1": 571, "symmetry": "E (⊥ c)", "relative_intensity": 13, "raman_active": true, "kinetic_energy": "P 49%, S 40%", "motion": "stretches P–S"}, {"frequency_cm-1": 597, "symmetry": "E (⊥ c)", "relative_intensity": 2, "raman_active": true, "kinetic_energy": "P 50%, S 28%, Al 22%", "motion": "stretches P–S"}], "all_absorbing_lines_cm-1": [67, 77, 130, 133, 210, 228, 340, 388, 393, 449, 560, 571, 597], "their_relative_intensities": [0, 0, 1, 1, 0, 0, 0, 2, 1, 100, 20, 13, 2]}, "ground_state": {"method": "r²SCAN+rVV10", "program": "dft", "energy_above_hull_meV_per_atom": 0, "magnetic_order": "none"}, "notes_on_the_results": {"notes": ["The Born charges, as means over directions and each element's atoms, are 2.20 for Al, 2.54 for P and −1.19 for S."]}, "run_times": {"this_property": ["r²SCAN+rVV10 finite-difference Γ-point phonons with their ground state (12 atoms, 36 k-points): 3.0 min on 16 vCPUs (AMD EPYC).", "r²SCAN DFPT permittivity and Born charges with their ground state (12 atoms, 36 k-points, 144-point k-mesh for the field's response in a reduced basis): 56 s on 16 vCPUs (AMD EPYC).", "Together these used 62 vCPU-minutes."]}}